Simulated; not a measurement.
{"formula": "Cd3ZnTe4", "space_group": "I-42m", "property": "dielectric response", "method": {"name": "r²SCAN perturbation theory for the field, and r²SCAN+rVV10 finite displacements for the vibrations, at 0 K", "program": "dft", "known_error": "In our tests against measurements, in r²SCAN, electronic permittivities of main-group and closed-shell compounds were typically 4% too high (65 crystals), and static ones under 20 were 4% off (85, mostly measured at room temperature)."}, "notes": ["In our tests on crystals that have gaps under 1.5 eV and no Pb or Bi, the electronic permittivity was up to 40% off.", "The indices and the reflectance, at normal incidence, hold well below the gap and above the vibrations, and the polarisability is by Clausius and Mossotti's relation. A single permittivity is a mean over directions, and the single index and the reflectance follow from the mean electronic permittivity. The principal indices are listed lowest first, and the birefringence is their spread.", "Tensors have x along a and y in the plane of a and b, and a Born tensor is that of the atom at its site's listed position, with a row for each direction of the field. An element's sites are numbered in the structure's order.", "The listed frequencies are harmonic, at Γ and transverse, with each degenerate set given once. Stability away from Γ wasn't calculated.", "The static permittivity is for a cell that keeps its shape, so it leaves out any part from a piezoelectric strain.", "The values leave out spin–orbit coupling.", "The remaining notes are on the crystal's structure and ground state.", "The gap in r²SCAN+rVV10 is typically 20 to 30% too narrow, by our tests.", "With spin–orbit coupling a gap in r²SCAN+rVV10 is usually too narrow, so it needn't be nearer the real one than the gap without."], "caution": "Some of these results are doubtful; see the notes after them.", "structure": {"cell": {"a": 6.409, "c": 12.79}, "sites": [["Cd", "2a", 0, 0, 0], ["Cd", "4d", 0, 0.5, 0.25], ["Zn", "2b", 0, 0, 0.5], ["Te", "8i", 0.2377, 0.2377, 0.3803]], "relaxed_in": "r²SCAN+rVV10", "starting_structure": "a calculated one from the Alexandria database"}, "values": {"static_permittivity": 10.5, "electronic_permittivity": 7.6, "ionic_permittivity": 2.9, "refractive_index": 2.76, "principal_refractive_indices": [2.75, 2.76, 2.76], "birefringence": 0.009, "reflectance_below_the_gap": 0.219, "electronic_polarisability_Å3_per_formula_unit": 43.1, "static_permittivity_tensor": [[10.5, 0, 0], [0, 10.5, 0], [0, 0, 10.4]], "electronic_permittivity_tensor": [[7.62, 0, 0], [0, 7.62, 0], [0, 0, 7.57]], "born_charges_e": [{"site": "Cd1", "mean": 2.21, "tensor": [[2.31, 0, 0], [0, 2.31, 0], [0, 0, 2.01]]}, {"site": "Cd2", "mean": 2.2, "tensor": [[2.15, -0.03, 0], [0.03, 2.15, 0], [0, 0, 2.29]]}, {"site": "Zn", "mean": 2.08, "tensor": [[2.09, 0, 0], [0, 2.09, 0], [0, 0, 2.06]]}, {"site": "Te", "mean": -2.17, "tensor": [[-2.18, -0.07, 0.08], [-0.07, -2.18, 0.08], [0.05, 0.05, -2.16]]}], "infrared_active_frequencies_cm-1": [36, 50, 56, 127, 138, 144, 146, 149, 170, 175], "permittivity_that_each_adds": [0.01, 0.01, 0.02, 0.25, 0.17, 0.56, 1.2, 0.0, 0.46, 0.21], "other_optical_frequencies_cm-1": [46, 124, 125, 135, 162], "highest_polar_longitudinal_frequency_cm-1": 187}, "ground_state": {"method": "r²SCAN+rVV10", "program": "dft", "energy_above_hull_meV_per_atom": 4, "magnetic_order": "none"}, "notes_on_the_results": {"notes": ["The least direct gap is only 1.30 eV in r²SCAN, whose gaps are usually too narrow, so the electronic permittivity and the figures that follow from it may be too large. In our tests r²SCAN's ε∞ was 7% above measurement in GaAs, but 29% in Cu₂O, whose band edge has d states.", "Of the 2.90 that the ions add to the mean permittivity, 1.20 comes from the vibration at 146 cm⁻¹ (kinetic energy 52% Te and 45% Cd), 0.56 from that at 144 cm⁻¹ (56% Te and 41% Cd) and 0.46 from that at 170 cm⁻¹ (59% Zn and 40% Te). The lowest vibration that adds 0.1 or more is at 127 cm⁻¹ (78% Cd, 12% Zn and 10% Te), and adds 0.25. The polar vibrations' mean frequency, weighted by what each adds and taken over inverse squares, is 148 cm⁻¹. That leaves out those under 127 cm⁻¹, which together add only 0.04.", "The lowest optical vibration's kinetic energy is 53% Cd and 41% Te, and the highest one's 61% Zn and 39% Te."]}, "run_times": {"this_property": ["r²SCAN+rVV10 finite-difference Γ-point phonons with their ground state (8 atoms, 5×5×5 k-mesh): 1.9 min on 16 vCPUs (Intel Xeon).", "r²SCAN DFPT permittivity and Born charges with their ground state (8 atoms, 5×5×5 k-mesh, 7×7×7 k-mesh for the density and further k-points of its own for the field's response): 1.8 min on 4 vCPUs (AMD EPYC).", "Together these used 38 vCPU-minutes."]}}